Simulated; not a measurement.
{"title": "Selective deposition: binding and first reactions of Hf(MeCp)₂Me₂ [dimethylbis(methylcyclopentadienyl)hafnium] on Si(100)-(2×1), with one H on each dimer atom", "notation": "A star marks what is bound to the surface. MeCp is methylcyclopentadienyl and Me is methyl.", "series": [{"series": "Selective deposition: Hf(MeCp)₂Me₂ [dimethylbis(methylcyclopentadienyl)hafnium] on each surface", "what_changes": "the surface"}, {"series": "Selective deposition: each precursor on Si(100)-(2×1), with one H on each dimer atom", "what_changes": "the precursor"}], "method": {"slab": "The slab was cut from the bulk crystal, with 7 atomic layers and an H-capped back. The lowest 2 layers and their H are held. For this record DFT relaxed all but the 32 held atoms of the slab's 80 (Si₅₆H₂₄), in a periodic cell of 10.87 by 10.87 Å at 90° (1.18 nm²) that is 32.5 Å high.", "dft": "Plane-wave PAW DFT, with a cutoff of 510 eV (around which the plane waves fade out), a 2×2 mesh of k-points shifted from Γ by 0.5 and 0.5 of a step, Gaussian smearing of 0.01 eV and a dipole correction. Each gas is one molecule in a box, at the same cutoff. Structures were converged on r²SCAN+rVV10's own forces, to 0.03 eV/Å unless a doubt says otherwise, by our optimiser, in which a learned potential only chooses the next point. Each energy is then a single point with a search for lower electronic states, magnetic ones included. The values in HSE06-D3(BJ), optB88-vdW, rev-vdW-DF2 and ωB97M-V are such single points on r²SCAN+rVV10's structures, and not those methods' own minima or saddles.", "search_for_poses": "Poses of the whole molecule were proposed by the learned potential PET-MAD-S 1.6.0 and another learned potential, from 240 starts and by brief heating. DFT relaxed 6 of the lowest. The bound state is the lowest that stayed whole, of those and of the reactions' own starts, and a lower one may exist.", "search_for_reactions": "The sorts of reaction were chosen by rule, from the molecule's groups and the face's sites. Each was searched with the potential PET-MAD (PET-MAD-S 1.6, learned from r²SCAN without spin), with D3(BJ) added, from many docked starts at a few sites of each kind and from the lowest poses, by climbing from half-made bonds and by driving them. A second search with a learned potential proposed further paths. DFT followed the likeliest paths of the likeliest sorts, going by their tops and by how firmly their products are held. A product is its own path's, and a lower one may lie at another site. A saddle has a negative curvature in DFT, and was followed down on both sides. No barrier was searched for between the gas, the bound state and a path's own start. A lower path, or another reaction altogether, may exist.", "warnings": "The optimiser's points go through the program's interface for dynamics, which can warn of a trajectory's energy whenever the search jumps to an unrelated structure. A real change of electronic state at a given structure shows against its single point, and is then listed as a doubt.", "states": "All of these are r²SCAN+rVV10's, unless a key names another method. An atom's number is its place in the cell, and a bonded neighbour is any atom within about 1.3 times the sum of the covalent radii, which at a saddle can be a mere contact. Energies count from the surface before the step, with any arriving gas far away. An imaginary wavenumber is from DFT's curvature along a direction that the optimiser's model gave, so its size is a lower limit. Bader's charges are left out where their basins were doubtful, and on a slab with covalent bonds between like atoms, where their signs can mislead. Löwdin's are on another scale, and are too positive by the electrons that their orbitals miss, as their mean shows. A slab's gap and edges are those of the whole thin slab at its k-points, surface states and underside included, so they aren't the material's own. Those points omit Γ, so they can overstate even the slab's gap, and serve only to compare states. Where a molecule has no bound empty level, its LUMO is a state of its box. The dipole is the whole cell's, and is positive where its positive end is on top. Lists of vibrations hold the other atoms still, and so can give a smaller imaginary one. Positions are those of the molecule and the atoms that hold it, with the vacuum along +z."}, "known_errors": ["This method's transition states missed our check against measurements: r²SCAN+rVV10 put 18 of 19, mostly of small molecules on silicon and metals, lower against the gas than experiments do, and was off by 0.38 eV on average (76% of their mean size, or 3.7 decades in a rate at 250 °C), and rev-vdW-DF2 by 0.30 eV (59%). A second check judged r²SCAN+rVV10's mean errors by pass marks that we fixed beforehand. Its measurements are mostly of small molecules, and its desorptions mostly of weakly bound ones, near 200 K. The 55 free-energy barriers to desorption from metals were 22% off, mostly too high, which passes, but is no better than guessing one value for all (rev-vdW-DF2 was 30% off, mostly too low, and misses). Without Au and Ag r²SCAN+rVV10's error is 32%, which would miss. The 31 on bare oxides and graphite were 18% off, which passes (rev-vdW-DF2 was 29% off, and misses). The 20 prefactors of desorption were 1.5 decades off, mostly too high, which only just passes, but is no better than guessing one value for all. The 16 free-energy barriers to a first reaction on metals were 26% off, mostly too low, which misses (rev-vdW-DF2 was 26% off, mostly too low, and misses). The 14 free-energy barriers to a layer's decomposition on metals were 51% off, mostly too high, which misses, and is no better than guessing one value for all (rev-vdW-DF2 was 50% off, and misses). The worst was four times too high, in a perfect layer that left its fragments no free site, and 3 more layers gave no value. The 10 chances that a precursor reacts at a collision were 4.2 decades off, too high in 8, which misses, and is no better than guessing one value for all (rev-vdW-DF2 was 4.0 decades off, too high in 8, and misses). About half of those references are our estimates from the dose that saturates a face, whereas the calculation is for its best site. The 12 chances that H₂ or CH₄ reacts at a collision with a metal were 1.6 decades off, too high in 12, which passes (rev-vdW-DF2 was 1.0 decades off, too high in 10, and passes). The 43 full layers' densities were 27% off, which misses. On metals the outcome was right for 42 of 43 molecules that react on heating, and 18 of 27 that leave whole, which misses. Another 5 of its slowest cases hadn't ended. No rate was checked for a precursor of Mo, Ru or Hf, on a native oxide, or for any precursor on a layer.", "In r²SCAN+rVV10, 39 bound states moved by 0.02 eV on average (1% of the binding), and by 0.2 eV at most. The tops of 34 fastest reactions moved by 0.11 eV (11% of the barrier): four were lower by 0.1 to 0.5 eV, and three were higher, the worst by 0.8 and 1.2 eV. Once a slower reaction's top fell by 0.5 eV, which made it the fastest. Both searches share their potentials and their rules for sites, so they can miss the same path.", "Outside the rates, energies are electronic ones, extrapolated to no smearing, with no zero-point, thermal or entropy terms and no spin–orbit coupling. They hold for this slab and coverage, and the slab's size wasn't varied for this case.", "The face is one ideal slab, without steps, defects or impurities other than any that its description names, and it carries one such molecule in each cell.", "These are calculated steps on ideal slabs, and no forecast of whether or where a film grows, even where the methods agree. A rule that we built on such steps called 22 of 50 published cases of selective deposition rightly (44%), where always saying “no selectivity” gets 25.", "Our H-terminated Si(100) is taken to keep all its H, but a dimer's loss of H₂ costs only 2.2 eV on average in r²SCAN+rVV10. So a hot face has some bare dimers, whose reactions are left out, and can outweigh those that are given."], "doubts": ["This is the flat monohydride, whereas a wafer that was last cleaned in HF is rougher and richer in H.", "Some of these results are doubtful; see the notes after them."], "binding": {"value": {"quantity": "adsorption energy, which is negative where it binds. With its sign turned it's the barrier to desorption, if none lies in the way of adsorption", "eV": {"r²SCAN+rVV10": -0.57, "HSE06-D3(BJ)": -0.75, "optB88-vdW": -0.8, "rev-vdW-DF2": -0.56, "ωB97M-V": -0.74}, "agreement": "The slab's 5 methods with dispersion agree on the sign, and span 0.24 eV, or 42% of r²SCAN+rVV10's value."}, "relaxed_poses_above_the_lowest_in_r²SCAN+rVV10_eV": "0.00, 0.02, 0.02, 0.03, 0.04, 0.08. These are the relaxations' own energies, before any search for a lower magnetic state.", "held_by": "no bond or hydrogen bond, going by distances", "shortest_distances_Å": {"its H to the face's H": 2.2}, "states": {"the surface alone": {"bonded_neighbours_Å": {"H74": "Si50 1.49", "H75": "Si51 1.49"}, "loewdin_charges_e": {"H74": -0.04, "H75": -0.04, "mean of all atoms": 0.04}, "gap_eV": {"r²SCAN+rVV10": 1.69, "HSE06-D3(BJ)": 2.12}, "band_edges_from_the_vacuum_eV": {"r²SCAN+rVV10": {"highest_filled": -5.24, "lowest_empty": -3.56}, "HSE06-D3(BJ)": {"highest_filled": -5.49, "lowest_empty": -3.37}}, "dipole_e_Å": 0.04}, "the free molecule": {"bonded_neighbours_Å": {"Hf81": "12 C at 2.24 to 2.56", "H111": "C108 1.10", "H114": "C112 1.09"}, "loewdin_charges_e": {"Hf81": 1.29, "H111": 0.17, "H114": 0.18, "mean of all atoms": 0.03}, "homo_lumo_gap_eV": {"r²SCAN+rVV10": 4.4, "HSE06-D3(BJ)": 5.24}}, "the bound molecule": {"bonded_neighbours_Å": {"H74": "Si50 1.49", "H75": "Si51 1.49", "Hf81": "12 C at 2.24 to 2.58", "H111": "C108 1.09", "H114": "C112 1.09"}, "loewdin_charges_e": {"H74": -0.07, "H75": -0.07, "Hf81": 1.29, "H111": 0.16, "H114": 0.16, "mean of all atoms": 0.04}, "gap_eV": {"r²SCAN+rVV10": 1.68, "HSE06-D3(BJ)": 2.11}, "dipole_e_Å": 0.33}}, "vibrations": {"method": "r²SCAN+rVV10, harmonic, with imaginary wavenumbers written as negative", "moving_atoms": "C14H20Hf", "zero_point_energy_less_the_reactants_eV": -0.0, "wavenumbers_per_cm": [3232, 3231, 3220, 3218, 3209, 3208, 3200, 3199, 3108, 3107, 3084, 3081, 3078, 3076, 3058, 3056, 3017, 3014, 2986, 2984, 1522, 1521, 1492, 1487, 1472, 1471, 1437, 1434, 1429, 1427, 1427, 1424, 1420, 1419, 1398, 1393, 1378, 1377, 1261, 1261, 1257, 1254, 1153, 1150, 1096, 1093, 1068, 1067, 1053, 1049, 1044, 1039, 987, 986, 952, 950, 907, 905, 872, 871, 854, 852, 819, 811, 802, 800, 648, 647, 631, 630, 625, 624, 613, 600, 511, 471, 468, 439, 346, 343, 331, 327, 296, 293, 270, 260, 236, 234, 211, 205, 182, 176, 157, 153, 139, 135, 129, 71, 56, 52, 34, 26, 23, 14, 12]}, "positions_Å": "Si50 5.95 7.64 14.93; Si51 2.20 11.38 14.92; H74 5.60 8.02 16.32; H75 2.57 11.01 16.31; Hf81 3.96 9.47 19.29; C82 3.22 11.29 20.82; C83 2.78 11.74 19.55; C84 3.17 13.02 18.88; C85 1.80 10.83 19.10; C86 1.60 9.84 20.10; C87 2.47 10.14 21.17; H88 3.97 11.77 21.43; H89 2.57 13.84 19.27; H90 3.00 12.97 17.80; H91 4.22 13.26 19.04; H92 1.28 10.88 18.15; H93 0.92 9.01 20.03; H94 2.56 9.57 22.08; C95 4.54 7.60 20.83; C96 5.10 7.18 19.59; C97 4.77 5.92 18.85; C98 6.12 8.10 19.26; C99 6.22 9.05 20.30; C100 5.26 8.74 21.28; H101 3.74 7.11 21.36; H102 5.31 5.08 19.29; H103 5.06 5.99 17.80; H104 3.70 5.69 18.89; H105 6.72 8.07 18.36; H106 6.91 9.89 20.32; H107 5.09 9.28 22.19; C108 5.17 10.76 17.91; H109 5.84 10.14 17.31; H110 5.80 11.48 18.44; H111 4.55 11.34 17.22; C112 2.89 8.22 17.76; H113 2.28 8.85 17.11; H114 3.58 7.66 17.12; H115 2.21 7.48 18.20"}, "reactions": [{"sort": "exchange of its Me with the face's Si–H", "equation": "Si–H* + Hf(MeCp)₂Me₂ → Si–Hf(MeCp)₂Me* + CH₄", "reacting_bonds": {"where_the_path's_search_began": "at a SiH bonded to three Si, with that group's own hydrogen", "bonds_to_form": ["H75–C112", "Hf81–Si51"], "bonds_to_break": ["Si51–H75", "Hf81–C112"]}, "outcome": "One saddle was found on the path.", "values": [{"quantity": "barrier, from the bound molecule to the highest saddle", "eV": {"r²SCAN+rVV10": 1.02, "HSE06-D3(BJ)": 0.96, "optB88-vdW": 1.05, "rev-vdW-DF2": 0.94, "ωB97M-V": 1.24}, "agreement": "The slab's 5 methods with dispersion span 0.30 eV, or 29% of r²SCAN+rVV10's value."}, {"quantity": "energy of the highest saddle, from the reactants apart", "eV": {"r²SCAN+rVV10": 0.45, "HSE06-D3(BJ)": 0.21, "optB88-vdW": 0.25, "rev-vdW-DF2": 0.38, "ωB97M-V": 0.5}, "agreement": "The slab's 5 methods with dispersion agree on the sign, and span 0.29 eV, or 64% of r²SCAN+rVV10's value."}, {"quantity": "reaction energy with all the products on the surface, from the reactants apart", "eV": {"r²SCAN+rVV10": -1.24, "HSE06-D3(BJ)": -1.63, "optB88-vdW": -1.48, "rev-vdW-DF2": -1.28, "ωB97M-V": -1.43}, "agreement": "The slab's 5 methods with dispersion agree on the sign, and span 0.39 eV, or 31% of r²SCAN+rVV10's value."}, {"quantity": "reaction energy with the by-product in the gas, from the reactants apart", "eV": {"r²SCAN+rVV10": -1.06, "HSE06-D3(BJ)": -1.41, "optB88-vdW": -1.22, "rev-vdW-DF2": -1.09, "ωB97M-V": -1.22}, "agreement": "The slab's 5 methods with dispersion agree on the sign, and span 0.35 eV, or 33% of r²SCAN+rVV10's value."}, {"quantity": "desorption energy of the by-product, which includes the surface's relaxation afterwards, with no barrier searched for", "eV": {"r²SCAN+rVV10": 0.18, "HSE06-D3(BJ)": 0.22, "optB88-vdW": 0.26, "rev-vdW-DF2": 0.19, "ωB97M-V": 0.22}, "agreement": "The slab's 5 methods with dispersion agree on the sign, and span 0.08 eV, or 44% of r²SCAN+rVV10's value."}], "states": [{"state": "the path's start", "is": "a minimum", "energy_eV": -0.46, "lengths_Å": {"H75–C112": 2.97, "Hf81–Si51": 4.9, "Si51–H75": 1.49, "Hf81–C112": 2.25}, "bonded_neighbours_Å": {"Si51": "H75 1.49, Si46 2.35, Si43 2.36, Si56 2.40", "H75": "Si51 1.49", "Hf81": "12 C at 2.25 to 2.54", "C112": "H113 1.09, H114 1.10, H115 1.10, Hf81 2.25"}, "loewdin_charges_e": {"Si51": 0.16, "H75": -0.06, "Hf81": 1.28, "C112": -0.78, "mean of all atoms": 0.04}, "gap_eV": {"r²SCAN+rVV10": 1.68, "HSE06-D3(BJ)": 2.11}, "dipole_e_Å": 0.43}, {"state": "the saddle", "is": "a saddle", "energy_eV": 0.45, "lengths_Å": {"H75–C112": 1.54, "Hf81–Si51": 3.2, "Si51–H75": 1.75, "Hf81–C112": 2.47}, "angles_deg": {"Si51–H75–C112": 155, "Hf81–C112–H75": 54, "H75–Si51–Hf81": 34, "C112–Hf81–Si51": 68}, "imaginary_wavenumber_per_cm": 864, "bonded_neighbours_Å": {"Si51": "H75 1.75, Si46 2.39, Si43 2.40, Si56 2.43, Hf81 3.20", "H75": "Si51 1.75, Hf81 1.99", "Hf81": "H75 1.99, 12 C at 2.31 to 2.54, Si51 3.20", "C112": "H114 1.09, H113 1.09, H115 1.09, Hf81 2.47"}, "loewdin_charges_e": {"Si51": 0.02, "H75": 0.05, "Hf81": 1.12, "C112": -0.67, "mean of all atoms": 0.04}, "gap_eV": {"r²SCAN+rVV10": 1.67, "HSE06-D3(BJ)": 2.11}, "dipole_e_Å": 0.61}, {"state": "the path's end", "is": "a minimum", "energy_eV": -1.24, "lengths_Å": {"H75–C112": 1.09, "Hf81–Si51": 2.8, "Si51–H75": 5.52, "Hf81–C112": 5.74}, "bonded_neighbours_Å": {"Si51": "Si43 2.40, Si46 2.41, Si56 2.41, Hf81 2.80", "H75": "C112 1.09", "Hf81": "11 C at 2.23 to 2.56, Si51 2.80", "C112": "H114 1.09, H75 1.09, H115 1.09, H113 1.09"}, "loewdin_charges_e": {"Si51": -0.16, "H75": 0.19, "Hf81": 1.15, "C112": -0.64, "mean of all atoms": 0.04}, "gap_eV": {"r²SCAN+rVV10": 1.68, "HSE06-D3(BJ)": 2.11}, "dipole_e_Å": 0.7}, {"state": "the surface after the step", "is": "a minimum", "lengths_Å": {"Hf81–Si51": 2.8}, "bonded_neighbours_Å": {"Si51": "Si43 2.40, Si46 2.41, Si56 2.41, Hf81 2.80", "Hf81": "11 C at 2.23 to 2.55, Si51 2.80"}, "loewdin_charges_e": {"Si51": -0.17, "Hf81": 1.15, "mean of all atoms": 0.04}, "gap_eV": {"r²SCAN+rVV10": 1.68, "HSE06-D3(BJ)": 2.11}, "band_edges_from_the_vacuum_eV": {"r²SCAN+rVV10": {"highest_filled": -4.21, "lowest_empty": -2.54}, "HSE06-D3(BJ)": {"highest_filled": -4.44, "lowest_empty": -2.34}}, "dipole_e_Å": 0.71}, {"state": "the leaving gas", "is": "a molecule of CH₄", "lengths_Å": {"H75–C112": 1.09}, "bonded_neighbours_Å": {"H75": "C112 1.09", "C112": "H115 1.09, H113 1.09, H75 1.09, H114 1.09"}, "loewdin_charges_e": {"H75": 0.21, "C112": -0.65, "mean of all atoms": 0.04}, "homo_lumo_gap_eV": {"r²SCAN+rVV10": 9.74, "HSE06-D3(BJ)": 10.18}}], "vibrations_at_its_top": {"method": "r²SCAN+rVV10, harmonic, with imaginary wavenumbers written as negative", "moving_atoms": "C14H21HfSi", "zero_point_energy_less_the_reactants_eV": 0.05, "wavenumbers_per_cm": [3246, 3245, 3242, 3233, 3219, 3217, 3211, 3198, 3124, 3106, 3103, 3101, 3096, 3074, 3071, 3058, 3018, 3016, 3006, 2979, 1568, 1521, 1520, 1499, 1497, 1479, 1478, 1461, 1459, 1452, 1448, 1444, 1443, 1410, 1408, 1402, 1400, 1385, 1383, 1274, 1271, 1259, 1257, 1185, 1176, 1084, 1079, 1068, 1067, 1060, 1057, 1045, 1044, 990, 989, 973, 950, 948, 925, 921, 896, 891, 872, 869, 835, 828, 826, 811, 804, 679, 646, 643, 631, 628, 626, 623, 620, 587, 450, 396, 386, 362, 356, 348, 344, 337, 329, 321, 311, 305, 291, 285, 262, 256, 244, 227, 208, 184, 172, 149, 129, 96, 89, 63, 59, 51, 41, 36, 31, 24, -871]}, "positions_Å": {"the saddle": "Si43 3.95 1.42 13.76; Si46 1.31 -1.25 13.82; Si51 2.21 0.52 15.14; Si56 0.51 2.25 14.95; H75 3.38 0.19 16.40; Hf81 2.68 -0.11 18.24; C82 3.35 -1.92 19.84; C83 1.93 -1.99 19.77; C84 0.97 -1.80 20.89; C85 1.61 -2.40 18.46; C86 2.81 -2.55 17.72; C87 3.89 -2.27 18.59; H88 3.92 -1.66 20.73; H89 1.48 -1.48 21.80; H90 0.46 -2.75 21.12; H91 0.19 -1.07 20.66; H92 0.62 -2.55 18.08; H93 2.89 -2.86 16.68; H94 4.94 -2.32 18.34; C95 2.61 1.15 20.39; C96 3.95 1.28 19.92; C97 5.18 0.82 20.63; C98 3.89 2.06 18.75; C99 2.55 2.39 18.47; C100 1.75 1.84 19.50; H101 2.31 0.63 21.29; H102 4.94 0.23 21.51; H103 5.77 1.68 20.96; H104 5.83 0.22 19.98; H105 4.75 2.35 18.15; H106 2.19 2.97 17.64; H107 0.68 1.91 19.59; C108 0.44 0.06 17.71; H109 0.11 1.06 17.46; H110 -0.14 -0.24 18.60; H111 0.10 -0.60 16.91; C112 4.79 -0.06 16.97; H113 4.97 -0.93 16.34; H114 5.14 0.82 16.44; H115 5.41 -0.15 17.87", "the surface after the step": "Si43 3.93 1.42 13.81; Si46 1.31 -1.21 13.80; Si51 2.16 0.57 15.19; Si56 0.46 2.25 14.91; Hf81 2.42 0.09 17.94; C82 3.74 -1.61 19.09; C83 2.80 -2.39 18.36; C84 1.81 -3.35 18.94; C85 3.05 -2.17 17.00; C86 4.16 -1.30 16.87; C87 4.61 -0.97 18.16; H88 3.83 -1.59 20.17; H89 1.39 -2.99 19.88; H90 2.30 -4.31 19.13; H91 0.99 -3.54 18.24; H92 2.48 -2.60 16.18; H93 4.60 -0.96 15.94; H94 5.45 -0.34 18.40; C95 1.91 1.62 19.88; C96 3.32 1.51 19.84; C97 4.20 1.03 20.95; C98 3.74 2.08 18.61; C99 2.61 2.57 17.92; C100 1.47 2.28 18.71; H101 1.27 1.26 20.68; H102 3.67 0.34 21.61; H103 4.52 1.88 21.55; H104 5.10 0.54 20.58; H105 4.77 2.16 18.28; H106 2.61 3.09 16.98; H107 0.45 2.49 18.45; C108 0.34 -0.57 18.38; H109 -0.36 0.21 18.06; H110 0.17 -0.71 19.46; H111 0.04 -1.50 17.90"}}, {"sort": "a swap of its Me for the hydrogen of the face's Si–H", "equation": "Si–H* + Hf(MeCp)₂Me₂ → Si–Me* + HfH(MeCp)₂Me", "reacting_bonds": {"where_the_path's_search_began": "at a SiH bonded to three Si", "bonds_to_form": ["Si55–C112", "Hf81–H79"], "bonds_to_break": ["Si55–H79"], "bonds_free_to_break_or_stay": ["Hf81–C112"]}, "outcome": "One saddle was found on the path.", "values": [{"quantity": "barrier, from the bound molecule to the highest saddle", "eV": {"r²SCAN+rVV10": 1.15, "HSE06-D3(BJ)": 1.06, "optB88-vdW": 1.18, "rev-vdW-DF2": 1.08, "ωB97M-V": 1.24}, "agreement": "The slab's 5 methods with dispersion span 0.18 eV, or 16% of r²SCAN+rVV10's value."}, {"quantity": "energy of the highest saddle, from the reactants apart", "eV": {"r²SCAN+rVV10": 0.58, "HSE06-D3(BJ)": 0.31, "optB88-vdW": 0.37, "rev-vdW-DF2": 0.52, "ωB97M-V": 0.5}, "agreement": "The slab's 5 methods with dispersion agree on the sign, and span 0.27 eV, or 47% of r²SCAN+rVV10's value."}, {"quantity": "reaction energy with all the products on the surface, from the reactants apart", "eV": {"r²SCAN+rVV10": -0.64, "HSE06-D3(BJ)": -0.87, "optB88-vdW": -0.84, "rev-vdW-DF2": -0.65, "ωB97M-V": -0.82}, "agreement": "The slab's 5 methods with dispersion agree on the sign, and span 0.23 eV, or 36% of r²SCAN+rVV10's value."}, {"quantity": "reaction energy with the by-product in the gas, from the reactants apart", "eV": {"r²SCAN+rVV10": -0.16, "HSE06-D3(BJ)": -0.24, "optB88-vdW": -0.18, "rev-vdW-DF2": -0.18, "ωB97M-V": -0.19}, "agreement": "The slab's 5 methods with dispersion agree on the sign, and span 0.08 eV, or 50% of r²SCAN+rVV10's value."}, {"quantity": "desorption energy of the by-product, which includes the surface's relaxation afterwards, with no barrier searched for", "eV": {"r²SCAN+rVV10": 0.48, "HSE06-D3(BJ)": 0.63, "optB88-vdW": 0.67, "rev-vdW-DF2": 0.47, "ωB97M-V": 0.63}, "agreement": "The slab's 5 methods with dispersion agree on the sign, and span 0.20 eV, or 42% of r²SCAN+rVV10's value."}], "states": [{"state": "the saddle", "is": "a saddle", "energy_eV": 0.59, "lengths_Å": {"Si55–C112": 2.35, "Hf81–H79": 1.96, "Si55–H79": 1.58, "Hf81–C112": 2.49}, "angles_deg": {"H79–Si55–C112": 84, "Hf81–C112–Si55": 78, "Si55–H79–Hf81": 120, "C112–Hf81–H79": 74}, "imaginary_wavenumber_per_cm": 158, "bonded_neighbours_Å": {"Si55": "H79 1.58, C112 2.35, Si42 2.39, Si47 2.44, Si54 2.48, Hf81 3.06", "H79": "Si55 1.58, Hf81 1.96", "Hf81": "H79 1.96, 12 C at 2.32 to 2.55, Si55 3.06", "C112": "H115 1.09, H114 1.09, H113 1.10, Si55 2.35, Hf81 2.49"}, "loewdin_charges_e": {"Si55": 0.3, "H79": -0.09, "Hf81": 1.13, "C112": -0.75, "mean of all atoms": 0.04}, "gap_eV": {"r²SCAN+rVV10": 1.64, "HSE06-D3(BJ)": 2.06}, "dipole_e_Å": 0.61}, {"state": "the path's end", "is": "a minimum", "energy_eV": -0.64, "lengths_Å": {"Si55–C112": 1.89, "Hf81–H79": 1.84, "Si55–H79": 3.64, "Hf81–C112": 4.58}, "bonded_neighbours_Å": {"Si55": "C112 1.89, Si47 2.36, Si42 2.36, Si54 2.42", "H79": "Hf81 1.84", "Hf81": "H79 1.84, 11 C at 2.24 to 2.54", "C112": "H115 1.09, H114 1.09, H113 1.09, Si55 1.89"}, "loewdin_charges_e": {"Si55": 0.37, "H79": -0.27, "Hf81": 1.16, "C112": -0.72, "mean of all atoms": 0.04}, "gap_eV": {"r²SCAN+rVV10": 1.67, "HSE06-D3(BJ)": 2.1}, "dipole_e_Å": 0.6}, {"state": "the surface after the step", "is": "a minimum", "lengths_Å": {"Si55–C112": 1.89}, "bonded_neighbours_Å": {"Si55": "C112 1.89, Si42 2.36, Si47 2.36, Si54 2.41", "C112": "H114 1.09, H115 1.09, H113 1.09, Si55 1.89"}, "loewdin_charges_e": {"Si55": 0.37, "C112": -0.72, "mean of all atoms": 0.04}, "gap_eV": {"r²SCAN+rVV10": 1.68, "HSE06-D3(BJ)": 2.11}, "band_edges_from_the_vacuum_eV": {"r²SCAN+rVV10": {"highest_filled": -5.08, "lowest_empty": -3.4}, "HSE06-D3(BJ)": {"highest_filled": -5.33, "lowest_empty": -3.22}}, "dipole_e_Å": 0.14}]}, {"sort": "scission of its Hf–Me bond", "equation": "Hf(MeCp)₂Me₂ → Hf(MeCp)₂Me* + Me*, opening one of the face's Si–Si bonds", "reacting_bonds": {"where_the_path's_search_began": "with the molecule's Hf brought to a SiH bonded to three Si, and its C to a SiH bonded to three Si, across the bond between those", "bonds_to_form": ["Hf81–Si49", "C108–Si52"], "bonds_to_break": ["Hf81–C108", "Si49–Si52"]}, "outcome": "One saddle was found on the path.", "doubts": ["Some of these results are doubtful; see the notes after them."], "values": [{"quantity": "barrier, from the bound molecule to the highest saddle", "eV": {"r²SCAN+rVV10": 1.75, "HSE06-D3(BJ)": 1.73, "optB88-vdW": 1.77, "rev-vdW-DF2": 1.69, "ωB97M-V": 1.96}, "agreement": "The slab's 5 methods with dispersion span 0.27 eV, or 15% of r²SCAN+rVV10's value."}, {"quantity": "energy of the highest saddle, from the reactants apart", "eV": {"r²SCAN+rVV10": 1.19, "HSE06-D3(BJ)": 0.98, "optB88-vdW": 0.97, "rev-vdW-DF2": 1.13, "ωB97M-V": 1.22}, "agreement": "The slab's 5 methods with dispersion agree on the sign, and span 0.25 eV, or 21% of r²SCAN+rVV10's value."}, {"quantity": "reaction energy with all the products on the surface, from the reactants apart", "eV": {"r²SCAN+rVV10": -0.33, "HSE06-D3(BJ)": -0.66, "optB88-vdW": -0.59, "rev-vdW-DF2": -0.35, "ωB97M-V": -0.59}, "agreement": "The slab's 5 methods with dispersion agree on the sign, and span 0.33 eV, or 100% of r²SCAN+rVV10's value."}], "notes": ["Where two minima follow each other on the path, the saddle between them wasn't located. They can differ in conformation or in bonding."], "states": [{"state": "the saddle", "is": "a saddle", "energy_eV": 1.19, "lengths_Å": {"Hf81–Si49": 4.12, "C108–Si52": 2.09, "Hf81–C108": 2.52, "Si49–Si52": 2.63}, "angles_deg": {"C108–Hf81–Si49": 47, "Si52–Si49–Hf81": 80, "Hf81–C108–Si52": 153, "Si49–Si52–C108": 79}, "imaginary_wavenumber_per_cm": 45, "bonded_neighbours_Å": {"Si49": "H73 1.52, Si48 2.33, Si41 2.34, Si52 2.63", "Si52": "H76 1.54, C108 2.09, Si44 2.36, Si43 2.40, Si49 2.63", "Hf81": "12 C at 2.24 to 2.60", "C108": "H109 1.08, H110 1.09, H111 1.09, Si52 2.09, Hf81 2.52"}, "loewdin_charges_e": {"Si49": 0.01, "Si52": 0.33, "Hf81": 1.27, "C108": -0.73, "mean of all atoms": 0.04}, "gap_eV": {"r²SCAN+rVV10": 1.27, "HSE06-D3(BJ)": 1.71}, "dipole_e_Å": 1.21}, {"state": "the path's end", "is": "a minimum", "energy_eV": -0.33, "lengths_Å": {"Hf81–Si49": 2.94, "C108–Si52": 1.88, "Hf81–C108": 4.12, "Si49–Si52": 4.46}, "bonded_neighbours_Å": {"Si49": "H73 1.52, Si41 2.42, Si48 2.42, Hf81 2.94", "Si52": "H76 1.50, C108 1.88, Si44 2.35, Si43 2.35", "Hf81": "11 C at 2.23 to 2.55, Si49 2.94", "C108": "H111 1.09, H109 1.09, H110 1.09, Si52 1.88"}, "loewdin_charges_e": {"Si49": -0.16, "Si52": 0.47, "Hf81": 1.17, "C108": -0.72, "mean of all atoms": 0.04}, "gap_eV": {"r²SCAN+rVV10": 1.71, "HSE06-D3(BJ)": 2.14}, "dipole_e_Å": 0.86}], "notes_on_the_results": {"doubts": ["In the saddle the molecule comes within 2.7 Å of its periodic image, so the values are those of a crowded layer."]}}], "other_sorts_that_were_searched": [{"sort": "exchange of its MeCp with the face's Si–H", "equation": "Si–H* + Hf(MeCp)₂Me₂ → Si–Hf(MeCp)Me₂* + MeCpH", "outcome": "The potential ranked it behind those above, so DFT didn't follow it."}], "rates": {"about": "Rates are by transition-state theory, from each named method's energies on r²SCAN+rVV10's structures, with a value for each temperature. The spread is the range of the methods' logarithms. rev-vdW-DF2 and optB88-vdW are close kin, so their agreement shows little. Gases are ideal, with their translation, rigid rotation, symmetry number and spin. Calculated vibrations are r²SCAN+rVV10's harmonic ones, of the whole molecule and of the surface's light atoms that it engages. A small imaginary one counts as real, and any under 50 cm⁻¹ is raised to that. Estimated vibrations come from a rule of ours, which turns a gas's rigid motions into soft vibrations and is fitted to calculated ones, so their prefactors are only typical ones. On 919 calculated states, most of them outside that fit, it misses the free energy's thermal part by 12% on average (about 13-fold in a rate at 280 °C), and by far more with bulky ligands, so it's shifted to match a like calculated state where there is one. Every site is taken to cover 0.2 nm², to match the calculated one, to ignore its neighbours and to trap each molecule that strikes it while it's empty. Desorption follows from that by detailed balance. “At once” marks a constant over kT/h, about 10¹³ s⁻¹, where this theory fails and no spread is given. A reaction's rate is how fast an unreacted site is converted for good, if that were its only reaction. A product can fall back until its by-product leaves, or until a further step uses it up, which is assumed to take a second. Only the time that a site spends unreacted is counted, so a rate can exceed that step's. The rate includes the wait for a molecule, so it can't exceed the collisions, and methods that all reach that limit may still differ on the barrier. Tunnelling, other conformers and a weakly bound molecule's free gliding are left out, so the spread isn't the whole error. These are single steps on an ideal face, and not rates of growth.", "celsius": [150, 250, 350, 450], "gas_pressure_Pa": 10, "log10_collisions_with_a_site_per_second": [4.1, 4.1, 4.0, 4.0], "the_whole_molecule": {"vibrations": "calculated", "entropy_of_adsorption_J_per_mol_K_at_250_C_and_1_bar": -184, "desorption": {"log10_prefactor_per_second_at_250_C": 17.5, "arrhenius_activation_energy_eV_at_250_C": {"r²SCAN+rVV10": 0.47, "optB88-vdW": 0.71, "HSE06-D3(BJ)": 0.65, "ωB97M-V": 0.64}, "log10_rate_constant_per_second": {"r²SCAN+rVV10": [11.9, 13.0, "at once", "at once"], "rev-vdW-DF2": [12.0, "at once", "at once", "at once"], "optB88-vdW": [9.1, 10.7, 11.8, 12.5], "HSE06-D3(BJ)": [9.7, 11.2, 12.2, 12.9], "ωB97M-V": [9.8, 11.3, 12.3, 13.0], "spread": [2.9, null, null, null]}}, "log10_share_of_sites_taken_if_it_did_not_react": {"r²SCAN+rVV10": [-7.8, -8.9, -9.6, -10.2], "rev-vdW-DF2": [-7.9, -9.0, -9.7, -10.2], "optB88-vdW": [-4.9, -6.6, -7.7, -8.5], "HSE06-D3(BJ)": [-5.6, -7.1, -8.2, -8.9], "ωB97M-V": [-5.7, -7.2, -8.2, -9.0], "spread": [3.0, 2.4, 2.0, 1.7]}}, "reactions": [{"equation": "Si–H* + Hf(MeCp)₂Me₂ → Si–Hf(MeCp)₂Me* + CH₄", "vibrations": "calculated", "over_its_transition_state_from_the_bound_molecule": {"log10_prefactor_per_second_at_250_C": 11.8, "arrhenius_activation_energy_eV_at_250_C": {"r²SCAN+rVV10": 1.04, "rev-vdW-DF2": 0.97, "optB88-vdW": 1.08, "HSE06-D3(BJ)": 0.98, "ωB97M-V": 1.26}, "log10_rate_constant_per_second": {"r²SCAN+rVV10": [-0.7, 1.7, 3.3, 4.5], "rev-vdW-DF2": [0.2, 2.4, 3.9, 5.0], "optB88-vdW": [-1.1, 1.4, 3.0, 4.2], "HSE06-D3(BJ)": [0.1, 2.3, 3.8, 4.9], "ωB97M-V": [-3.3, -0.4, 1.5, 3.0], "spread": [3.5, 2.8, 2.4, 2.0]}}, "log10_reverse_rate_constant_per_second": {"r²SCAN+rVV10": [-9.7, -6.1, -3.7, -1.9], "rev-vdW-DF2": [-9.3, -5.8, -3.4, -1.7], "optB88-vdW": [-10.1, -6.5, -4.0, -2.2], "HSE06-D3(BJ)": [-11.5, -7.5, -4.9, -2.9], "ωB97M-V": [-12.6, -8.5, -5.6, -3.6], "spread": [3.3, 2.7, 2.2, 1.9]}, "desorption_of_its_by_product": {"log10_prefactor_per_second_at_250_C": 12.4, "arrhenius_activation_energy_eV_at_250_C": {"r²SCAN+rVV10": 0.07, "rev-vdW-DF2": 0.08, "optB88-vdW": 0.15, "HSE06-D3(BJ)": 0.11, "ωB97M-V": 0.11}, "log10_rate_constant_per_second": {"r²SCAN+rVV10": [11.6, 11.8, 11.9, 11.9], "rev-vdW-DF2": [11.5, 11.7, 11.8, 11.8], "optB88-vdW": [10.6, 11.0, 11.2, 11.3], "HSE06-D3(BJ)": [11.1, 11.3, 11.5, 11.6], "ωB97M-V": [11.1, 11.4, 11.5, 11.6], "spread": [1.0, 0.8, 0.7, 0.6]}}, "log10_chance_that_a_colliding_molecule_reacts_before_it_leaves": {"r²SCAN+rVV10": [-12.6, -11.3, -10.4, -9.7], "rev-vdW-DF2": [-11.7, -10.6, -9.8, -9.2], "optB88-vdW": [-10.1, -9.3, -8.7, -8.3], "HSE06-D3(BJ)": [-9.6, -8.9, -8.4, -8.0], "ωB97M-V": [-13.1, -11.7, -10.7, -10.0], "spread": [3.5, 2.8, 2.3, 2.0]}, "log10_rate_per_site_per_second_if_it_were_the_only_reaction": {"r²SCAN+rVV10": [-8.5, -7.2, -6.3, -5.7], "rev-vdW-DF2": [-7.6, -6.5, -5.8, -5.2], "optB88-vdW": [-6.0, -5.2, -4.7, -4.3], "HSE06-D3(BJ)": [-5.5, -4.8, -4.3, -4.0], "ωB97M-V": [-9.0, -7.6, -6.7, -6.0], "spread": [3.5, 2.8, 2.4, 2.0]}}, {"equation": "Si–H* + Hf(MeCp)₂Me₂ → Si–Me* + HfH(MeCp)₂Me", "vibrations": "calculated and estimated", "over_its_transition_state_from_the_bound_molecule": {"log10_prefactor_per_second_at_250_C": 11.4, "log10_rate_constant_per_second": {"r²SCAN+rVV10": [-2.9, -0.1, 1.7, 3.0], "rev-vdW-DF2": [-2.0, 0.5, 2.3, 3.5], "optB88-vdW": [-3.2, -0.4, 1.5, 2.9], "HSE06-D3(BJ)": [-1.8, 0.8, 2.5, 3.7], "ωB97M-V": [-3.9, -1.0, 1.0, 2.4], "spread": [2.1, 1.8, 1.5, 1.3]}}, "log10_rate_per_site_per_second_if_it_were_the_only_reaction": {"r²SCAN+rVV10": [-10.6, -9.0, -7.9, -7.1], "rev-vdW-DF2": [-9.9, -8.4, -7.4, -6.7], "optB88-vdW": [-8.1, -7.0, -6.2, -5.6], "HSE06-D3(BJ)": [-7.3, -6.4, -5.7, -5.2], "ωB97M-V": [-9.6, -8.2, -7.2, -6.5], "spread": [3.3, 2.6, 2.2, 1.9]}}, {"equation": "Hf(MeCp)₂Me₂ → Hf(MeCp)₂Me* + Me*, opening one of the face's Si–Si bonds", "note": "By r²SCAN+rVV10 at 350 °C its product mostly falls back, so its rate rests on the assumed further step, and would be higher if that is quicker.", "vibrations": "calculated and estimated", "over_its_transition_state_from_the_bound_molecule": {"log10_prefactor_per_second_at_250_C": 11.8, "log10_rate_constant_per_second": {"r²SCAN+rVV10": [-10.1, -5.9, -3.1, -1.0], "rev-vdW-DF2": [-9.3, -5.2, -2.5, -0.5], "optB88-vdW": [-10.3, -6.1, -3.2, -1.1], "HSE06-D3(BJ)": [-9.8, -5.7, -2.9, -0.9], "ωB97M-V": [-12.5, -7.9, -4.7, -2.4], "spread": [3.2, 2.7, 2.2, 1.9]}}, "log10_rate_per_site_per_second_if_it_were_the_only_reaction": {"r²SCAN+rVV10": [-17.8, -14.8, -13.3, -13.4], "rev-vdW-DF2": [-17.1, -14.2, -13.1, -13.3], "optB88-vdW": [-15.2, -12.7, -11.3, -11.6], "HSE06-D3(BJ)": [-15.4, -12.8, -11.1, -11.1], "ωB97M-V": [-18.2, -15.1, -13.0, -11.8], "spread": [3.0, 2.4, 2.2, 2.3]}}]}, "notes_on_the_results": {"doubts": ["The bound molecule comes within 2.9 Å of its periodic image, so its energy includes that contact."]}, "run_times": ["placing of the adsorbate's starts, by geometry alone: 10 s on 4 vCPUs (Intel Xeon).", "relaxations with a learned potential, and not DFT, 2 runs (115 atoms): 2 to 49 s each on one shared H100.", "anneals by molecular dynamics, and relaxations with a learned potential, and not DFT, 4 runs (83 to 115 atoms): 33 to 66 s each on one shared H100.", "search for poses with the learned potential PET-MAD-S 1.6.0 and D3 (115 atoms): 987 s on 16 vCPUs (AMD EPYC).", "r²SCAN+rVV10 relaxation, with the learned potential PET-MAD choosing the steps, 15 runs (80 to 115 atoms): 34 to 127 s each on 16 vCPUs (AMD EPYC, Intel Xeon).", "r²SCAN+rVV10 single point, with a search for lower electronic states, 20 runs (80 to 115 atoms): 51 to 366 s each on 16 vCPUs (AMD EPYC, Intel Xeon).", "r²SCAN+rVV10 relaxation of a molecule in the DFT code, with the learned potential PET-MAD choosing the steps, 2 runs (32 to 35 atoms): 35 to 60 s each on 16 vCPUs (AMD EPYC).", "r²SCAN+rVV10 single point of a molecule in the DFT code, with a search for lower electronic states, 2 runs (32 to 35 atoms): 55 to 129 s each on 16 vCPUs (AMD EPYC, Intel Xeon).", "search for the step's paths with the learned potential PET-MAD and D3(BJ), 4 runs (115 atoms): 2,255 to 7,934 s each on 32 vCPUs (AMD EPYC, Intel Xeon).", "first guesses at the step's saddles with the learned potential PET-MAD and D3(BJ), 4 runs (115 atoms): 310 to 380 s each on 16 vCPUs (AMD EPYC, Intel Xeon).", "searches for saddles and their ends with a learned potential, and not DFT, 12 runs (115 atoms): 18 to 482 s each on one shared H100.", "turning groups about their bonds, with no energies, 4 runs: 2 to 3 s each on 4 vCPUs (AMD EPYC).", "checks of the proposed structures with the learned potential PET-MAD and D3(BJ), 4 runs (115 atoms): 134 to 331 s each on 8 vCPUs (AMD EPYC, Intel Xeon).", "r²SCAN+rVV10 search for saddles and their ends in the DFT code, with the learned potential PET-MAD choosing the steps, 3 runs (115 atoms): 2,753 to 8,417 s each on 32 vCPUs (Intel Xeon).", "r²SCAN+rVV10 relaxation of a molecule in the DFT code, with the learned potential PET-MAD choosing the steps (5 atoms): 16 s on 8 vCPUs (AMD EPYC).", "r²SCAN+rVV10 single point of a molecule in the DFT code, with a search for lower electronic states (5 atoms): 17 s on 8 vCPUs (AMD EPYC).", "rev-vdW-DF2 single point of a molecule in the DFT code, with a search for lower electronic states, 2 runs (32 to 35 atoms): 36 to 44 s each on 16 vCPUs (AMD EPYC, Intel Xeon).", "optB88-vdW single point of a molecule in the DFT code, with a search for lower electronic states, 2 runs (32 to 35 atoms): 30 to 81 s each on 16 vCPUs (AMD EPYC, Intel Xeon).", "HSE06-D3(BJ) single point of a molecule in the DFT code, with a search for lower electronic states, 2 runs (32 to 35 atoms): 137 to 155 s each on 16 vCPUs (Intel Xeon).", "ωB97M-V single point of a molecule in the DFT code, with a search for lower electronic states, 2 runs (32 to 35 atoms): 123 to 160 s each on 16 vCPUs (AMD EPYC).", "rev-vdW-DF2 single point of a molecule in the DFT code, with a search for lower electronic states (5 atoms): 14 s on 8 vCPUs (AMD EPYC).", "optB88-vdW single point of a molecule in the DFT code, with a search for lower electronic states (5 atoms): 14 s on 8 vCPUs (AMD EPYC).", "HSE06-D3(BJ) single point of a molecule in the DFT code, with a search for lower electronic states (5 atoms): 14 s on 8 vCPUs (AMD EPYC).", "ωB97M-V single point of a molecule in the DFT code, with a search for lower electronic states (5 atoms): 32 s on 8 vCPUs (AMD EPYC).", "rev-vdW-DF2 single point, with a search for lower electronic states, 2 runs (80 to 115 atoms): 32 to 62 s each on 16 vCPUs (AMD EPYC).", "optB88-vdW single point, with a search for lower electronic states, 2 runs (80 to 115 atoms): 35 to 259 s each on 16 vCPUs (AMD EPYC, Intel Xeon).", "HSE06-D3(BJ) single point, with a search for lower electronic states (80 atoms): 20 s on one H200.", "ωB97M-V single point, with a search for lower electronic states (80 atoms): 55 s on one H100.", "rev-vdW-DF2 single points on 4 structures in the DFT code, with a search for lower electronic states, 2 runs (115 atoms): 630 to 696 s each on 16 vCPUs (Intel Xeon).", "optB88-vdW single points on 4 structures in the DFT code, with a search for lower electronic states, 2 runs (115 atoms): 426 to 639 s each on 16 vCPUs (AMD EPYC, Intel Xeon).", "HSE06-D3(BJ) single points on 4 structures in the DFT code, with a search for lower electronic states, 2 runs (115 atoms): 1,903 to 3,738 s each on 16 vCPUs (AMD EPYC, Intel Xeon).", "ωB97M-V single points on 4 structures in the DFT code, with a search for lower electronic states (115 atoms): 13,469 s on 16 vCPUs (Intel Xeon).", "rev-vdW-DF2 single points on 3 structures in the DFT code, with a search for lower electronic states (115 atoms): 151 s on 16 vCPUs (AMD EPYC).", "optB88-vdW single points on 3 structures in the DFT code, with a search for lower electronic states (115 atoms): 381 s on 16 vCPUs (Intel Xeon).", "HSE06-D3(BJ) single points on 3 structures in the DFT code, with a search for lower electronic states (115 atoms): 1,181 s on 16 vCPUs (AMD EPYC).", "a run of the DFT code that needed more memory, 2 runs (115 atoms): 7,689 to 15,413 s each on 16 vCPUs (AMD EPYC, Intel Xeon).", "ωB97M-V single points on 3 structures in the DFT code, with a search for lower electronic states (115 atoms): 6,355 s on 32 vCPUs (Intel Xeon).", "ωB97M-V single points on 4 structures in the DFT code, with a search for lower electronic states (115 atoms): 3,508 s on 32 vCPUs (AMD EPYC).", "r²SCAN+rVV10 force constants by finite differences in the DFT code, 27 runs (35 to 115 atoms): 100 to 2,588 s each on 16 vCPUs (AMD EPYC, Intel Xeon).", "HSE06-D3(BJ) single point, with a search for lower electronic states (115 atoms): 425 s on 16 vCPUs (AMD EPYC).", "ωB97M-V single point, with a search for lower electronic states (115 atoms): 4,985 s on 16 vCPUs (Intel Xeon).", "r²SCAN+rVV10 force constants by finite differences in the DFT code (5 atoms): 304 s on 8 vCPUs (Intel Xeon)."]}